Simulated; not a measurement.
{"series": "Ions by the loss of CO from CoH(CO)ₙ, in the gas", "what_changes": "the number of CO ligands, n", "about": "These values are gathered from the members' own records, and the series may have further members that aren't given here. A pair of members is compared in the methods that have both. The methods disagree on it if two put it in opposite orders, each by more than any stated margin, and it's otherwise too close to tell if one is within that margin. Signs are counted likewise. A percentage is null where the mean size is within the margin. Agreement between methods doesn't show that they're right.", "quantities": [{"quantity": "the threshold at 0 K of dissociative ionisation, in eV", "methods_and_checks": ["A threshold is the least energy that an electron has to bring for the parts at rest, with no barrier or resonance calculated, and a negative one means that the step gives out energy. Single points in PySCF, in a triple-zeta basis with diffuse functions (quadruple zeta for CCSD(T)), on ωB97X-D3(BJ) structures, with a shared spin–orbit shift and, unless the value is vertical, zero-point energy. A member may never have been made. Each ion has the lowest form that any start reached. Other isomers weren't searched for, and may lie lower. The check that follows covers only the members that are marked as within it. On 16 measured thresholds of dissociative ionisation (of halomethanes, three hydrides and three carbonyls), ωB97M-V is off by a mean of 0.25 eV (2.1%), which passes the limit of 3% that was set beforehand, as do its trends."], "members": [{"member": "e⁻ + CoH(CO) → CoH⁺ + CO + 2 e⁻", "note": "CCSD(T) is unsure, since its triples move it by 0.68 eV for this value.", "ωB97M-V": 9.3, "PBE0-D3(BJ)": 9.53, "r²SCAN-D4": 10.14, "B2GP-PLYP-D3(BJ)": 9.85, "CCSD(T)": 9.49}, {"member": "e⁻ + CoH(CO)2 → CoH(CO)⁺ + CO + 2 e⁻", "note": "The methods disagree on the spin of CoH(CO)⁺: the doublet is lower in r²SCAN-D4, by up to 0.13 eV. The relaxed CoH(CO)⁺ is taken as the quartet in every method. CCSD(T) is unsure, since its triples move it by 0.82 eV for this value.", "ωB97M-V": 8.9, "PBE0-D3(BJ)": 9.25, "r²SCAN-D4": 9.97, "B2GP-PLYP-D3(BJ)": 9.54, "CCSD(T)": 9.24}, {"member": "e⁻ + CoH(CO)3 → CoH(CO)2⁺ + CO + 2 e⁻", "note": "ωB97M-V is 0.76 eV from CCSD(T) for this value, so the main value is unsure. CCSD(T) is unsure, since its triples move it by 1.10 eV for this value. Its own record has more doubts.", "ωB97M-V": 8.54, "PBE0-D3(BJ)": 9.03, "r²SCAN-D4": 9.7, "B2GP-PLYP-D3(BJ)": 10.19, "CCSD(T)": 9.3}, {"member": "e⁻ + CoH(CO)4 → CoH(CO)3⁺ + CO + 2 e⁻", "note": "ωB97M-V lies 0.48 eV outside the other functionals' range for this value, so the main value is unsure. In smaller compounds of transition metals where it did so, CCSD(T) usually lay towards the others. The double hybrid lies 1.02 eV outside the other functionals' range for this value. Either side may be wrong, as where one determinant describes a species badly.", "ωB97M-V": 8.53, "PBE0-D3(BJ)": 9.02, "r²SCAN-D4": 9.83, "B2GP-PLYP-D3(BJ)": 10.84}], "agreement": {"margin": 0.05, "all methods": {"on_each_member's_sign": {"agree": 4, "disagree": 0}, "on_each_pair's_order": {"agree": 1, "disagree": 4, "too_close_to_tell": 1}}, "PBE0-D3(BJ) against ωB97M-V": {"on_each_member's_sign": {"agree": 4, "disagree": 0}, "on_each_pair's_order": {"agree": 5, "disagree": 0, "too_close_to_tell": 1}, "mean_difference": 0.39, "mean_absolute_difference_as_percent_of_the_mean_size": 4.4, "mean_absolute_difference_in_changes_between_members_as_percent_of_their_mean_size": 34.5}, "r²SCAN-D4 against ωB97M-V": {"on_each_member's_sign": {"agree": 4, "disagree": 0}, "on_each_pair's_order": {"agree": 5, "disagree": 0, "too_close_to_tell": 1}, "mean_difference": 1.09, "mean_absolute_difference_as_percent_of_the_mean_size": 12.4, "mean_absolute_difference_in_changes_between_members_as_percent_of_their_mean_size": 55.1}, "B2GP-PLYP-D3(BJ) against ωB97M-V": {"on_each_member's_sign": {"agree": 4, "disagree": 0}, "on_each_pair's_order": {"agree": 1, "disagree": 4, "too_close_to_tell": 1}, "mean_difference": 1.29, "mean_absolute_difference_as_percent_of_the_mean_size": 14.6, "mean_absolute_difference_in_changes_between_members_as_percent_of_their_mean_size": 235.6}, "CCSD(T) against ωB97M-V": {"on_each_member's_sign": {"agree": 3, "disagree": 0}, "on_each_pair's_order": {"agree": 2, "disagree": 1}, "mean_difference": 0.43, "mean_absolute_difference_as_percent_of_the_mean_size": 4.8, "mean_absolute_difference_in_changes_between_members_as_percent_of_their_mean_size": 75.0}}}, {"quantity": "the threshold at 0 K of dissociative attachment, with the electron on what remains, in eV", "methods_and_checks": ["A threshold is the least energy that an electron has to bring for the parts at rest, with no barrier or resonance calculated, and a negative one means that the step gives out energy. Single points in PySCF, in a triple-zeta basis with diffuse functions (quadruple zeta for CCSD(T)), on ωB97X-D3(BJ) structures, with a shared spin–orbit shift and, unless the value is vertical, zero-point energy. A member may never have been made. Each ion has the lowest form that any start reached. Other isomers weren't searched for, and may lie lower. Thresholds of attachment aren't checked against measurements."], "members": [{"member": "e⁻ + CoH(CO) → CoH⁻ + CO", "note": "The methods disagree on the spin of CoH⁻: the doublet is lower in B2GP-PLYP-D3(BJ), by up to 0.23 eV. The relaxed CoH⁻ is taken as the quartet in every method.", "ωB97M-V": 0.73, "PBE0-D3(BJ)": 0.93, "r²SCAN-D4": 1.19, "B2GP-PLYP-D3(BJ)": 1.66, "CCSD(T)": 0.94}, {"member": "e⁻ + CoH(CO)2 → CoH(CO)⁻ + CO", "note": "The double hybrid lies 0.64 eV outside the other functionals' range for this value. Either side may be wrong, as where one determinant describes a species badly. In ωB97M-V, CoH(CO)⁻ is a mixture of spins (⟨S²⟩ is 1.04, against 0.75 for a pure doublet), and no energy is corrected for that.", "ωB97M-V": -0.22, "PBE0-D3(BJ)": -0.07, "r²SCAN-D4": -0.09, "B2GP-PLYP-D3(BJ)": 0.57, "CCSD(T)": -0.37}, {"member": "e⁻ + CoH(CO)3 → CoH(CO)2⁻ + CO", "note": "ωB97M-V is 0.47 eV from CCSD(T) for this value, so the main value is unsure. The double hybrid lies 1.89 eV outside the other functionals' range for this value. Either side may be wrong, as where one determinant describes a species badly. Its own record has more doubts.", "ωB97M-V": -0.05, "PBE0-D3(BJ)": 0.08, "r²SCAN-D4": 0.19, "B2GP-PLYP-D3(BJ)": 2.08, "CCSD(T)": 0.41}, {"member": "e⁻ + CoH(CO)4 → CoH(CO)3⁻ + CO", "note": "The double hybrid lies 1.77 eV outside the other functionals' range for this value. Either side may be wrong, as where one determinant describes a species badly. In the reference determinant of B2GP-PLYP-D3(BJ), CoH(CO)3⁻ is a mixture of spins (⟨S²⟩ is 1.42, against 0.75 for a pure doublet), which makes B2GP-PLYP-D3(BJ) less sure.", "ωB97M-V": -0.22, "PBE0-D3(BJ)": -0.22, "r²SCAN-D4": -0.27, "B2GP-PLYP-D3(BJ)": 1.56}], "agreement": {"margin": 0.05, "all methods": {"on_each_member's_sign": {"agree": 1, "disagree": 2, "too_close_to_tell": 1}, "on_each_pair's_order": {"agree": 4, "disagree": 2}}, "PBE0-D3(BJ) against ωB97M-V": {"on_each_member's_sign": {"agree": 3, "disagree": 0, "too_close_to_tell": 1}, "on_each_pair's_order": {"agree": 5, "disagree": 0, "too_close_to_tell": 1}, "mean_difference": 0.12, "mean_absolute_difference_as_percent_of_the_mean_size": 39.3, "mean_absolute_difference_in_changes_between_members_as_percent_of_their_mean_size": 20.5}, "r²SCAN-D4 against ωB97M-V": {"on_each_member's_sign": {"agree": 3, "disagree": 0, "too_close_to_tell": 1}, "on_each_pair's_order": {"agree": 5, "disagree": 0, "too_close_to_tell": 1}, "mean_difference": 0.195, "mean_absolute_difference_as_percent_of_the_mean_size": 72.1, "mean_absolute_difference_in_changes_between_members_as_percent_of_their_mean_size": 54.3}, "B2GP-PLYP-D3(BJ) against ωB97M-V": {"on_each_member's_sign": {"agree": 1, "disagree": 2, "too_close_to_tell": 1}, "on_each_pair's_order": {"agree": 4, "disagree": 1, "too_close_to_tell": 1}, "mean_difference": 1.41, "mean_absolute_difference_as_percent_of_the_mean_size": 461.5, "mean_absolute_difference_in_changes_between_members_as_percent_of_their_mean_size": 161.3}, "CCSD(T) against ωB97M-V": {"on_each_member's_sign": {"agree": 2, "disagree": 0, "too_close_to_tell": 1}, "on_each_pair's_order": {"agree": 3, "disagree": 0}, "mean_difference": 0.173, "mean_absolute_difference_as_percent_of_the_mean_size": 82.0, "mean_absolute_difference_in_changes_between_members_as_percent_of_their_mean_size": 64.2}}}]}